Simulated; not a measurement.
{"formula": "Li6LaPd2", "space_group": "P4/mmm", "property": "relaxed structure and formation energy", "method": {"name": "r²SCAN", "program": "dft", "known_error": "On alloys and other crystals with few anions or none in our tests, it missed measured formation enthalpies by 0.05 eV per atom and volumes by 1.5% on average. Its competing phases and elements may have used any of our builds. Put on one zero, their energies agreed within 0.13 meV per atom in nine of ten, but about one magnetic run in fifty ended in another state."}, "notes": ["A learned potential took the relaxation's first steps, and DFT finished it. No distortion of lower symmetry was looked for, except any that an order of spins or orbitals brings, so the crystal may be unstable against one.", "The hull is built from a list of measured and predicted phases of these elements, in the same method. Most of those were relaxed by a learned potential and then loosely by DFT, which in a few left the potential's cell as it was.", "In our tests the cohesive energies of 22 transition metals missed by 0.4 eV per atom on average, and a compound carries its elements' errors in proportion.", "The states at the Fermi level are averaged over about 0.1 eV.", "A label such as Li1 counts that element's sites, in the structure's order.", "Our list of phases has no other structure of this formula, so none was compared."], "structure": {"cell": {"a": 4.028, "c": 10.909}, "sites": [["Li", "1a", 0, 0, 0], ["Li", "1c", 0.5, 0.5, 0], ["Li", "4i", 0, 0.5, 0.2196], ["La", "1b", 0, 0, 0.5], ["Pd", "2h", 0.5, 0.5, 0.3762]], "relaxed_in": "r²SCAN", "before_relaxation": {"source": "a calculated one from the Alexandria database", "space_group": "P4/mmm", "cell": {"a": 4.03, "c": 10.769}, "sites": [["Li", "1a", 0, 0, 0], ["Li", "1c", 0.5, 0.5, 0], ["Li", "4i", 0, 0.5, 0.2141], ["La", "1b", 0, 0, 0.5], ["Pd", "2h", 0.5, 0.5, 0.3728]]}}, "values": {"formation_energy_eV_per_atom": -0.306, "energy_above_hull_meV_per_atom": 6, "cohesive_energy_eV_per_atom": 2.71, "band_gap_eV": 0.0, "states_at_fermi_level_per_eV_per_atom": 0.4, "unenhanced_sommerfeld_coefficient_mJ_per_K2_per_mol_of_atoms": 0.94, "density_g_per_cm3": 3.69, "volume_Å3_per_atom": 19.66, "magnetic_order": "none", "dimensions_of_bonding": 3, "is_polar": false, "nearest_neighbours_Å": {"Li–Pd": 2.64, "Li–Li": 2.85, "La–Pd": 3.15}, "neighbours": {"Li1": "12 Li (4 at 2.85 and 8 at 3.13 Å) [cuboctahedron]", "Li2": "12 Li (4 at 2.85 and 8 at 3.13 Å) [cuboctahedron]", "Li3": "2 Pd at 2.64 Å, 8 Li (4 at 2.85 and 4 at 3.13 Å) and 2 La at 3.66 Å", "La": "8 Pd at 3.15 Å, 8 Li at 3.66 Å and 4 La at 4.03 Å", "Pd": "4 Li at 2.64 Å, 1 Pd at 2.70 Å and 4 La at 3.15 Å"}, "lowest_mixture_of_other_formulas": [{"formula": "Li15Pd4", "space_group": "I-43d", "share_of_atoms": 0.528, "formation_energy_eV_per_atom": -0.232, "structure_is_from": "the Materials Project"}, {"formula": "LiLaPd", "space_group": "P4/nmm", "share_of_atoms": 0.333, "formation_energy_eV_per_atom": -0.568, "structure_is_from": "Alexandria"}, {"formula": "Li", "share_of_atoms": 0.139}], "energy_above_that_mixture_meV_per_atom": 6}, "notes_on_the_results": {"notes": ["The formation energy is relative to bcc Li, double hcp La and fcc Pd (ferromagnetic in r²SCAN, unlike the real metal; the moments lower that metal by about 10 meV per Pd atom).", "The relaxed crystal is itself among the listed phases, one from Alexandria.", "No lower state came from starting with parallel spins."]}, "run_times": {"relaxation_and_ground_state": ["The learned potential PET-MAD, first guess at the structure, which DFT may not use (9 atoms): 12 s on 4 vCPUs (AMD EPYC).", "r²SCAN single point, 4 runs (9 atoms): from 13 s (196 k-points, light settings) to 30 s (196 k-points, spin-polarised, light settings) on 4 vCPUs (Intel Xeon), summing to 81 s.", "r²SCAN relaxation, 2 runs (9 atoms): 4 s (486 k-points, 2 steps) and 9 s (256 k-points, 7 steps) on 16 vCPUs.", "r²SCAN single point with band energies (9 atoms, 256 k-points, bands at 126 k-points): 9 s on 16 vCPUs (Intel Xeon).", "Together these used 12 vCPU-minutes."]}}